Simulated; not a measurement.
{"film": "amorphous In–Ga–Zn oxide (In:Ga:Zn = 3:1:2)", "defect": "one added H", "method": "Plane-wave PAW DFT in VASP 6.6.1, with the potentials In_d, Ga_d_GW, Zn, O and H, at 450 eV, in a periodic amorphous cell of about 72 metal atoms, made self-consistent at the one k-point (¼, ¼, ¼). Each run begins with a rough one in PBEsol, which in a charged cell gives a BRMIX warning, as it starts from neutral atoms. Every run is a single point at a structure that r²SCAN relaxed in our DFT code, in a cell that a learned potential had quenched. A defect's structure is a minimum from a search about one site. It needn't be the lowest there, nor its charge the stable one. The cell has one defect for about 100 O, and a uniform background cancels any charge. Its O are matched to the perfect film's by the least movement, which also names any vacant site, and a distance from the defect is from the nearest of that site and its H. r²SCAN and LAK are meta-GGAs, and HSE06 is a screened hybrid. A shift is a core electron's binding energy, as XPS sees it, less its element's mean in the perfect cell. An initial-state shift has no hole, and is that of the depth of r²SCAN's 1s level, for the metals too. A shift with the hole comes from the cost in total energy of taking an electron from one atom's O 1s, In 3d, Ga 2p or Zn 2p shell and out of the cell, while the valence electrons relax, without spin, and the atoms and the other core electrons are held. That cost less the 1s level's depth is set against its mean over eight O, or two atoms of that metal, drawn at random from the perfect cell, and the difference is added to the initial-state shift. A defect's cell is aligned with the perfect one on the levels of the half of the atoms that lie furthest from the defect. The atoms described are any hydroxyl's O, the nearest metal to any H on metal and, where electrons are trapped, the nearby metal or pair of metals whose spheres gain most s electrons in r²SCAN. Beside an H, those must also match the metals that hold the electrons in our DFT code. If that leaves no O or no metal, the most changed one is added, which is that within 4 Å whose 1s level the defect moves most, up or down. In, Ga and Zn count as bonded to O within 2.65, 2.35 and 2.5 Å, and to H within 2.45, 2.2 and 2.25, and H to O within 1.3.", "film's_making": "The film is modelled by 7 cubic, periodic and stoichiometric cells of 168 atoms, with no surface and no hydrogen of their own. A learned potential cooled each from a melt, at 10 K/ps from 1,900 to 700 K, at no pressure. 1 more of this film's cells was dropped for beginning to crystallise. r²SCAN relaxed the cells to zero pressure, though a cube keeps a shear stress of about 1 GPa, and aged them: it put a vacancy (neutral, and +2) or a proton at each O, or a hydride beside each metal atom, relaxed, undid that and relaxed again, and kept any form that was over 0.04 eV lower with no O–O or metal–metal bond. A wider search can still find lower ones. A sputtered or ALD film isn't made so, and its structure may differ.", "known_errors": "An initial-state shift can have the wrong sign beside a defect: in our first 450 or so defects, r²SCAN's hole added 0.4 to 1.0 eV at a hydroxyl, and took 0.3 to 1.0 eV from a metal with trapped electrons, 0.2 ± 0.1 from a hydride's metal and 0.1 ± 0.2 from an O beside a vacancy. Beside a charged defect that was alone, with no free carriers, the shifts would be roughly 0.2 eV higher for each positive charge and lower for each negative one, which can be 100% of them, and that isn't added. The few drawn atoms leave the zero of the shifts with a hole unsure by about 0.04 eV, or 8% of a shift of 0.5 eV. In five defects' cells, a cutoff of 600 eV or four k-points moved r²SCAN's shifts by at most 0.01 eV, or 2% of their mean size. Between gases, such shifts were within about 5% of those of PySCF with all electrons, though each metal had only two or three gases. No larger cell was tried, and no second code has repeated a film.", "lab_check": "Against hydroxyls' measured O 1s shifts in eight crystalline hydroxides and oxyhydroxides, r²SCAN's were 14% (0.16 eV) off on average, mostly too small, which passes our bar of 25%. LAK's and HSE06's were 12% off. In amorphous InGaZnO₄, ZnGa₂O₄ and ZnAl₂O₄, seven separations of O 1s from a metal's line, less the same in that metal's own oxide, were 92% (0.23 eV) off in r²SCAN, which misses that bar, though the sources themselves scatter by 0.1 to 0.3 eV. The shifts of metal–metal bonds in GaSe and InSe had the right sign and were 33% too small, but are too few for a test. No shift at a vacancy or a hydride was checked.", "series": "XPS shifts: added H atoms in amorphous In–Ga–Zn oxide (In:Ga:Zn = 3:1:2)", "cell": {"name": "cell 6, site 94", "atoms_with_no_defect": "In36 Ga12 Zn24 O96", "side_Å": 12.86, "film's_density_g/cm³": 6.19}, "charge": "−1", "hydrogen_is": "H on metal", "atoms_within_4_Å_of_the_defect_or_described_below,_by_their_numbers_in_this_cell,_xyz_in_Å": "H 168: 0.00 0.00 0.00; Zn 69: -0.36 -1.18 1.24; In 24: 1.09 1.37 0.08; O 165: -2.10 -0.70 0.32; O 122: 0.06 -1.89 -1.45; O 155: -0.41 2.16 1.60; O 113: 2.71 0.16 0.46; In 32: -2.30 1.36 0.94; In 19: -1.97 -1.02 -1.77; O 98: 1.16 -2.56 1.14; O 94: 0.21 -0.33 3.01; O 116: 1.06 2.14 -1.92; O 93: -0.89 0.06 -3.09; O 123: -1.90 2.43 -1.02; Ga 36: 1.04 -3.19 -0.63; Zn 52: 2.84 -1.44 1.51; In 7: 0.86 -1.28 -3.25; O 147: -1.47 -2.51 2.34; In 20: -0.74 2.12 -3.05; O 111: 2.27 3.13 0.41; O 76: -2.42 0.63 3.06", "about_this_form": ["This form came from a search for H on metal, which usually isn't the lowest at this charge: in r²SCAN a hydroxyl beside a metal–metal bond is often lower."], "atoms": [{"line": "O 1s of atom 147", "is": "the most changed O within 4 Å", "neighbours_(and_how_many_O_each_metal_has)": "Ga at 1.90 Å (4 O), Zn at 2.06 Å (4 O), In at 2.10 Å (6 O), In at 2.45 Å (6 O)", "from_the_defect_Å": 3.74, "in_the_perfect_film": "Ga at 1.91 Å (4 O), Zn at 2.05 Å (4 O), Zn at 2.14 Å (6 O), In at 2.14 Å (6 O)", "moved_from_there_Å": 0.62, "initial-state_shift_in_r²SCAN_eV": -0.27, "of_which_the_change_from_the_perfect_film_eV": -0.5, "shift_with_the_hole_eV": {"r²SCAN": -0.23, "LAK": -0.26, "HSE06": -0.25}}, {"line": "Zn 2p of atom 69", "is": "the nearest metal to an H on metal", "neighbours": "O at 2.02, 2.05, 2.06 and 2.06 Å; H at 1.74 Å; nearest metal In at 2.99 Å", "from_the_defect_Å": 1.74, "in_the_perfect_film": "O at 1.92, 1.98, 1.99 and 2.05 Å; nearest metal In at 2.94 Å", "moved_from_there_Å": 0.13, "initial-state_shift_in_r²SCAN_eV": 0.26, "of_which_the_change_from_the_perfect_film_eV": 0.0, "shift_with_the_hole_eV": {"r²SCAN": 0.07, "LAK": 0.08, "HSE06": 0.03}}], "other_atoms_within_4_Å": {"columns": "the atom (and its neighbours), its distance from the defect in Å, its initial-state shift in r²SCAN, and the change in that from the perfect film, in eV", "rows": ["In 24 (4 O and 1 H, was 5 O) 1.75 -0.18 -0.16", "O 165 (In2Zn2, was In3Zn) 2.24 -0.13 -0.29", "O 122 (In2Ga) 2.38 -0.65 0.02", "O 155 (In4) 2.72 -0.08 -0.05", "O 113 (In2Zn) 2.75 -0.79 -0.29", "In 32 (6 O) 2.83 0.13 0.01", "In 19 (5 O) 2.84 -0.31 -0.03", "O 98 (InGaZn2) 3.04 0.58 -0.17", "O 94 (In2GaZn) 3.04 -0.39 -0.17", "O 116 (In3Zn) 3.06 -0.22 -0.03", "O 93 (In3) 3.22 -0.64 0.07", "O 123 (In4) 3.25 0.28 0.15", "Ga 36 (4 O) 3.42 0.07 0.09", "Zn 52 (4 O) 3.52 -0.28 -0.08", "In 7 (6 O) 3.60 -0.41 0.02", "In 20 (6 O) 3.79 -0.30 0.06", "O 111 (In3Zn) 3.89 -0.07 0.16", "O 76 (In4) 3.95 -0.31 -0.01"]}, "initial-state_shifts_in_r²SCAN_of_the_cell's_96_O": {"mean_change_from_the_perfect_film_of_the_12_within_4_Å_eV": -0.09, "greatest_eV": {"here": 0.98, "at_the_same_sites_in_the_perfect_film": 1.0}, "number_over_+0.8_eV": {"here": 1, "at_the_same_sites_in_the_perfect_film": 3}}, "rough_addition_to_the_shifts_beside_the_defect_if_it_were_alone,_with_no_background_or_free_carriers,_as_a_point_charge_in_the_film's_calculated_static_permittivity_eV": -0.19, "mean_seconds_for_one_hole_on_16_vCPUs,_with_the_last_two_starting_from_r²SCAN's_orbitals": {"the start in PBEsol": 258, "r²SCAN": 409, "LAK": 606, "HSE06": 2938}, "run_times": ["r²SCAN ground state, with core levels and field gradients, in VASP, 2 runs (168 to 169 atoms): 710 to 914 s each on 16 vCPUs (AMD EPYC, Intel Xeon).", "single points with a core hole in r²SCAN, then LAK, then HSE06, in VASP, 2 runs (169 atoms): 3,145 to 5,280 s each on 16 vCPUs (AMD EPYC, Intel Xeon).", "LAK ground state, with core levels and field gradients, in VASP (169 atoms): 622 s on 16 vCPUs (AMD EPYC).", "HSE06 ground state, with core levels and field gradients, in VASP (169 atoms): 5,094 s on 16 vCPUs (AMD EPYC)."]}